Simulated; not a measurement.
{"material": "amorphous SiO₂/largely crystalline HfO₂ with an oxide layer of 75% P and 25% Ga", "family": "dipole layers between amorphous silica and largely crystalline hafnia", "design": {"dopant": "P", "codopant": "Ga", "share": 25}, "added_cations_1e14_per_cm2": {"Ga": 1.81, "P": 5.44}, "method": "Learned potentials made this structure. NEP89 quenched the two films, and PET-MAD relaxed them, and then, with every mass set to 25 u, melted the middle of the stack at 5000 K, held it at 3200 K for 4.5 ps, cooled it to 1400 K in 9 ps and then to 100 K, and relaxed it. r²SCAN at 500 eV (PAW, Γ point, dipole correction) then relaxed it for up to 12 steps, towards 0.12 eV/Å. Atoms tagged 0 stayed where the potentials put them, and those tagged 2 moved as one body. The undoped stacks' and crystalline oxides' values were calculated beforehand in the DFT code, with the same PAW files. A threshold shift is the vacuum step of a blank, which is the same stack with a layer of HfO₂, less this stack's. In trials with P alone, no chain of bonds joined the silica to the hafnia in 3 of 16 cells. The shift of such a cell is that of two separate faces with the oxide between them, and not of a bonded gate stack.", "check_against_measurements": "This method missed its check: for six elements, differences between mean shifts were 0.32 V off, where 0.25 was allowed and predicting no change gives 0.44. That supports a large change's direction, and not its size. The other quantities are unchecked. No measured shift was compared for Ga. No measured shift was compared for P.", "limits": "There is no silicon channel, gate metal or fixed charge, and the layer was put at the interface by hand. The potentials have no explicit long-range electrostatics. PET-MAD's energies favour large dipoles more than r²SCAN's do, so it probably exaggerates differences between layers. The slab's free faces can set its gap. The melt's height is fixed by an assumed volume for each oxide, which the added thickness mostly repeats.", "note": "This is one small glass. Its step scatters from glass to glass by 0.6 to 1.2 V, depending on the layer, so only the mean of many is a prediction. A state's shares are as the DFT code divides it among the atoms, and another division would give other shares.", "zero_of_the_shifts": "The blank only adds HfO₂ to HfO₂, which should shift nothing, yet its vacuum step lies 0.26 ± 0.05 V from that of the stack with no layer, for an unknown cause. So the zero of these shifts is unsure by about that much, and those from the blank were mostly more negative than the measured ones.", "threshold_shift_of_all_cells_V": {"mean": -0.287, "standard_error": 0.1, "cells": 124, "mean_from_the_stack_with_no_layer": -0.021}, "r2SCAN": {"vacuum_step_hafnia_less_silica_eV": -0.927, "slab_gap_eV": 4.336, "highest_filled_state_shares": {"O": 0.96, "Si": 0.0, "Hf": 0.03, "P": 0.0, "Ga": 0.01}, "lowest_empty_state_shares": {"O": 0.42, "Si": 0.0, "Hf": 0.56, "P": 0.01, "Ga": 0.0}, "threshold_shift_V": -0.039, "largest_force_left_eV_per_angstrom": 0.119, "dopants": {"Ga": {"effective_coordination_number": 3.95, "oxygen_bond_angstrom": 1.848, "share_of_its_oxygens_on_Si": 0.38, "share_of_its_oxygens_on_Hf": 0.38}, "P": {"effective_coordination_number": 3.95, "oxygen_bond_angstrom": 1.538, "share_of_its_oxygens_on_Si": 0.22, "share_of_its_oxygens_on_Hf": 0.65}}, "Si_O_Si_bridges": 44, "oxygens_on_one_Si": 8, "O_O_bonds": 0}, "HSE06_on_that_structure": {"vacuum_step_hafnia_less_silica_eV": -0.998, "slab_gap_eV": 5.446}, "structure_from_the_learned_potentials": {"cell_angstrom": [10.5, 10.5, 30.0], "elements": "O Si Si Si O O O Si O O O O O O O Si O O Si Si O O Si O O Si O O Si O Si O Si O Si O O O Si O O O O O Si Si O O O Si O O O O Si O O Si O O O O O Si O Si O Si Si Si O O O O Hf O O O Hf Hf O Hf O Hf Hf O O Hf O O O O Hf O O O O Hf Hf O O O Hf O O Hf O O O O Hf O Hf Hf O O Hf Hf Hf O O O O O O O O O Hf O O Hf Hf Hf Hf O O O O Hf O O O O O P O O O O O O O Ga P O O O O P O O O O O Ga O P P P", "tags": "00010101100101010011101101110001011110000001000010010101011110101100010112121211111222221212111212222222112122211212121121221211112122121122211111111111111111111111111111", "positions_angstrom": [[7.743, 0.365, 5.636], [9.655, 6.299, 8.255], [7.18, 1.645, 6.511], [8.624, 6.13, 11.097], [1.966, 5.513, 5.838], [2.609, 3.943, 9.711], [10.245, 7.582, 7.47], [2.195, 9.388, 10.396], [0.772, 10.072, 10.747], [6.762, 8.245, 5.442], [7.498, 1.3, 8.089], [9.248, 1.036, 10.318], [8.402, 5.485, 7.604], [5.963, 8.7, 12.646], [0.429, 5.288, 8.177], [8.102, 0.458, 11.271], [3.124, 0.401, 6.863], [3.268, 7.054, 7.6], [2.377, 6.818, 12.095], [3.462, 3.985, 11.063], [7.311, 5.385, 10.52], [9.973, 4.476, 5.885], [5.744, 5.548, 10.799], [5.566, 6.174, 12.275], [5.882, 6.712, 7.429], [0.064, 5.308, 13.272], [8.18, 7.39, 11.983], [7.112, 10.187, 10.232], [1.796, 0.036, 7.732], [5.55, 1.588, 6.312], [4.544, 6.226, 8.187], [2.209, 7.831, 10.849], [3.195, 3.532, 8.279], [9.41, 6.668, 9.801], [3.518, 1.03, 12.228], [5.095, 0.89, 12.677], [3.38, 2.595, 11.814], [1.057, 1.199, 8.627], [6.973, 10.341, 8.638], [4.412, 6.795, 5.302], [4.245, 4.676, 7.805], [9.366, 8.758, 5.45], [4.045, 2.17, 8.388], [5.058, 4.104, 10.765], [7.913, 9.271, 6.031], [8.308, 4.665, 6.207], [7.144, 5.593, 5.403], [2.264, 9.379, 8.778], [2.441, 0.949, 13.387], [2.872, 6.86, 6.023], [5.365, 10.351, 8.28], [4.896, 6.472, 9.753], [7.734, 9.245, 7.68], [3.336, 10.369, 11.075], [6.051, 6.814, 5.817], [0.8, 2.178, 11.262], [7.751, 3.126, 6.181], [7.578, 8.574, 12.846], [9.316, 7.645, 16.593], [3.449, 7.622, 13.03], [1.004, 6.582, 12.884], [1.903, 3.441, 7.267], [9.466, 5.163, 12.079], [0.908, 4.65, 6.744], [2.952, 5.331, 11.807], [5.025, 7.446, 13.067], [0.64, 10.018, 6.761], [0.274, 8.526, 6.27], [4.538, 0.976, 7.43], [0.39, 1.068, 10.192], [1.712, 7.989, 5.632], [8.417, 9.877, 12.45], [6.044, 1.736, 18.901], [2.192, 5.841, 22.876], [10.36, 1.946, 20.476], [10.165, 2.346, 22.67], [0.843, 5.938, 19.027], [2.193, 9.341, 22.879], [4.654, 2.516, 20.422], [5.015, 5.745, 20.536], [7.856, 0.043, 18.231], [10.076, 6.021, 20.493], [1.038, 8.548, 18.386], [3.658, 9.34, 24.277], [6.323, 0.597, 23.175], [7.438, 2.348, 22.877], [4.91, 5.846, 22.693], [6.323, 7.595, 23.175], [1.729, 1.719, 16.239], [4.953, 0.594, 24.649], [0.405, 2.887, 18.852], [7.769, 4.097, 24.693], [1.316, 9.333, 20.303], [6.044, 4.023, 20.996], [0.618, 4.137, 20.997], [7.435, 9.347, 22.88], [10.188, 10.478, 19.519], [3.658, 2.34, 24.277], [8.915, 2.345, 24.257], [10.208, 7.596, 24.624], [7.767, 0.598, 24.692], [10.164, 5.844, 22.67], [3.657, 5.84, 24.274], [4.91, 9.346, 22.694], [0.737, 7.606, 21.084], [9.641, 9.33, 17.999], [2.51, 7.59, 24.693], [1.324, 0.749, 21.096], [2.51, 4.09, 24.693], [4.954, 7.592, 24.65], [1.079, 0.59, 23.158], [5.344, 7.15, 14.654], [2.297, 6.938, 17.868], [1.078, 4.09, 23.155], [7.342, 3.089, 17.031], [2.51, 0.59, 24.698], [7.858, 6.335, 18.193], [8.915, 5.844, 24.257], [2.124, 4.293, 19.448], [3.266, 2.653, 18.849], [10.209, 4.092, 24.626], [6.149, 6.009, 18.918], [10.206, 0.595, 24.625], [4.954, 4.094, 24.651], [5.822, 7.576, 21.093], [4.911, 2.347, 22.694], [4.257, 0.678, 20.864], [3.505, 4.142, 20.902], [4.94, 9.37, 20.547], [3.16, 8.798, 20.011], [2.193, 2.339, 22.879], [9.07, 3.403, 17.872], [1.078, 7.591, 23.155], [8.914, 9.345, 24.257], [6.01, 1.953, 16.103], [7.437, 5.846, 22.878], [2.381, 4.716, 17.412], [3.383, 6.108, 19.342], [7.768, 7.595, 24.692], [6.323, 4.096, 23.176], [10.164, 9.345, 22.67], [4.414, 2.924, 16.114], [8.936, 7.612, 19.272], [8.716, 4.908, 19.359], [6.118, 2.819, 14.084], [10.082, 6.401, 16.063], [0.038, 1.231, 14.353], [5.519, 9.184, 18.607], [7.37, 1.642, 12.176], [9.756, 5.973, 14.609], [10.373, 0.0, 16.529], [0.791, 3.935, 13.59], [7.678, 8.092, 14.442], [1.057, 2.159, 13.089], [0.292, 1.334, 15.852], [6.752, 0.582, 14.526], [1.062, 6.66, 16.199], [7.062, 6.356, 16.223], [9.476, 5.265, 16.952], [4.964, 9.26, 17.202], [9.844, 2.423, 16.365], [8.439, 2.046, 19.595], [6.256, 8.708, 16.358], [4.85, 0.171, 16.687], [6.954, 0.216, 20.647], [2.88, 2.975, 16.995], [3.786, 8.298, 17.028], [6.347, 1.504, 13.368], [6.616, 7.525, 15.421], [7.291, 0.952, 19.345]]}, "structure_after_r2SCAN": {"cell_angstrom": [10.5, 10.5, 30.0], "elements": "O Si Si Si O O O Si O O O O O O O Si O O Si Si O O Si O O Si O O Si O Si O Si O Si O O O Si O O O O O Si Si O O O Si O O O O Si O O Si O O O O O Si O Si O Si Si Si O O O O Hf O O O Hf Hf O Hf O Hf Hf O O Hf O O O O Hf O O O O Hf Hf O O O Hf O O Hf O O O O Hf O Hf Hf O O Hf Hf Hf O O O O O O O O O Hf O O Hf Hf Hf Hf O O O O Hf O O O O O P O O O O O O O Ga P O O O O P O O O O O Ga O P P P", "tags": "00010101100101010011101101110001011110000001000010010101011110101100010112121211111222221212111212222222112122211212121121221211112122121122211111111111111111111111111111", "positions_angstrom": [[7.743, 0.365, 5.636], [9.655, 6.299, 8.255], [7.18, 1.645, 6.511], [8.682, 6.042, 11.089], [1.966, 5.513, 5.838], [2.618, 3.911, 9.716], [10.245, 7.582, 7.47], [2.219, 9.335, 10.395], [0.806, 10.039, 10.751], [6.762, 8.245, 5.442], [7.498, 1.3, 8.089], [9.282, 0.994, 10.33], [8.402, 5.485, 7.604], [6.039, 8.59, 12.58], [0.429, 5.288, 8.177], [8.135, 0.4, 11.27], [3.124, 0.401, 6.863], [3.268, 7.054, 7.6], [2.438, 6.747, 12.054], [3.519, 3.914, 11.04], [7.363, 5.321, 10.493], [9.973, 4.476, 5.885], [5.793, 5.484, 10.764], [5.625, 6.063, 12.26], [5.882, 6.712, 7.429], [0.13, 5.232, 13.237], [8.272, 7.274, 12.02], [7.128, 10.169, 10.221], [1.796, 0.036, 7.732], [5.55, 1.588, 6.312], [4.544, 6.226, 8.187], [2.235, 7.765, 10.81], [3.195, 3.532, 8.279], [9.434, 6.652, 9.802], [3.59, 0.946, 12.212], [5.152, 0.766, 12.69], [3.481, 2.497, 11.744], [1.057, 1.199, 8.627], [6.973, 10.341, 8.638], [4.412, 6.795, 5.302], [4.245, 4.676, 7.805], [9.366, 8.758, 5.45], [4.045, 2.17, 8.388], [5.103, 4.044, 10.686], [7.913, 9.271, 6.031], [8.308, 4.665, 6.207], [7.144, 5.593, 5.403], [2.264, 9.379, 8.778], [2.517, 0.908, 13.373], [2.872, 6.86, 6.023], [5.365, 10.351, 8.28], [4.932, 6.442, 9.751], [7.734, 9.245, 7.68], [3.383, 10.276, 11.077], [6.051, 6.814, 5.817], [0.858, 2.138, 11.259], [7.751, 3.126, 6.181], [7.648, 8.48, 12.825], [9.378, 7.592, 16.525], [3.52, 7.557, 12.967], [1.066, 6.505, 12.838], [1.903, 3.441, 7.267], [9.553, 5.054, 12.023], [0.908, 4.65, 6.744], [3.03, 5.261, 11.795], [5.091, 7.354, 13.027], [0.64, 10.018, 6.761], [0.274, 8.526, 6.27], [4.538, 0.976, 7.43], [0.42, 1.035, 10.197], [1.712, 7.989, 5.632], [8.47, 9.788, 12.408], [6.1, 1.684, 18.807], [2.266, 5.829, 22.831], [10.4, 1.904, 20.444], [10.239, 2.334, 22.624], [0.909, 5.902, 18.992], [2.267, 9.33, 22.834], [4.738, 2.496, 20.381], [5.087, 5.733, 20.48], [7.909, 0.01, 18.15], [10.134, 5.988, 20.452], [1.092, 8.505, 18.354], [3.733, 9.328, 24.231], [6.397, 0.586, 23.129], [7.512, 2.337, 22.832], [4.984, 5.835, 22.647], [6.397, 7.583, 23.13], [1.847, 1.638, 16.184], [5.028, 0.582, 24.604], [0.475, 2.825, 18.829], [7.843, 4.085, 24.648], [1.364, 9.303, 20.271], [6.126, 4.012, 20.935], [0.679, 4.12, 20.954], [7.51, 9.335, 22.834], [10.219, 10.424, 19.495], [3.732, 2.328, 24.231], [8.989, 2.334, 24.212], [10.282, 7.584, 24.579], [7.841, 0.586, 24.647], [10.238, 5.833, 22.624], [3.732, 5.829, 24.229], [4.984, 9.334, 22.648], [0.803, 7.568, 21.034], [9.711, 9.285, 17.963], [2.584, 7.578, 24.647], [1.374, 0.734, 21.046], [2.585, 4.079, 24.647], [5.028, 7.58, 24.604], [1.153, 0.579, 23.112], [5.394, 7.088, 14.624], [2.342, 6.87, 17.818], [1.153, 4.079, 23.109], [7.464, 3.012, 16.977], [2.584, 0.578, 24.652], [7.934, 6.288, 18.134], [8.989, 5.833, 24.212], [2.199, 4.263, 19.431], [3.322, 2.621, 18.832], [10.283, 4.08, 24.58], [6.219, 5.987, 18.855], [10.28, 0.583, 24.58], [5.028, 4.082, 24.605], [5.886, 7.557, 21.047], [4.985, 2.336, 22.648], [4.337, 0.669, 20.83], [3.581, 4.115, 20.874], [4.998, 9.354, 20.512], [3.215, 8.781, 20.008], [2.267, 2.327, 22.833], [9.175, 3.354, 17.817], [1.152, 7.58, 23.109], [8.988, 9.333, 24.212], [6.094, 1.861, 16.13], [7.512, 5.834, 22.832], [2.44, 4.67, 17.375], [3.449, 6.074, 19.297], [7.843, 7.583, 24.646], [6.397, 4.084, 23.13], [10.238, 9.333, 22.624], [4.534, 2.864, 16.214], [8.987, 7.581, 19.212], [8.792, 4.874, 19.296], [6.124, 2.718, 14.082], [10.144, 6.346, 16.002], [0.125, 1.147, 14.325], [5.561, 9.161, 18.582], [7.403, 1.568, 12.182], [9.811, 5.912, 14.549], [10.448, -0.016, 16.521], [0.873, 3.871, 13.574], [7.722, 8.041, 14.427], [1.124, 2.096, 13.075], [0.394, 1.288, 15.819], [6.839, 0.488, 14.516], [1.124, 6.604, 16.13], [7.153, 6.215, 16.129], [9.564, 5.213, 16.898], [5.034, 9.166, 17.167], [10.002, 2.433, 16.299], [8.492, 2.002, 19.536], [6.347, 8.536, 16.411], [4.936, 0.052, 16.589], [7.009, 0.195, 20.58], [2.938, 2.926, 16.983], [3.857, 8.214, 16.994], [6.39, 1.407, 13.381], [6.683, 7.416, 15.39], [7.35, 0.912, 19.27]]}, "run_times": ["melt and quench of 2 cells with the learned potential PET-MAD, 64 runs (170 atoms): 2,056 to 5,456 s each on 4 vCPUs (AMD EPYC, Intel Xeon).", "r²SCAN relaxation, 127 runs (170 atoms): 117 to 1,226 s each on 16 vCPUs (AMD EPYC, Intel Xeon).", "HSE06 single point, 4 runs (170 atoms): 515 to 1,251 s each on 16 vCPUs (AMD EPYC, Intel Xeon)."]}